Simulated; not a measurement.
{"series": "Permittivity and gap: perovskite SrTiO₃ with n times 1 Ba for Sr, in the lowest arrangement found, as a (001) film at 0% biaxial strain", "what_changes": "the share", "about": "These values are gathered from the members' own records, and the series may have further members that aren't given here. A pair of members is compared in the methods that have both. The methods disagree on it if two put it in opposite orders, each by more than any stated margin, and it's otherwise too close to tell if one is within that margin. Signs are counted likewise. A percentage is null where the mean size is within the margin. Agreement between methods doesn't show that they're right.", "quantities": [{"quantity": "1000 over the static permittivity normal to the film", "methods_and_checks": [{"for": ["n = 0"], "about": "DFT in VASP at 0 K, in small ordered cells, from structures that the learned potential PET-MAD proposed. Each functional has its own relaxations. A ferroelectric cell's permittivity is that of one frozen domain. So a dopant or strain that makes it more polar can lower it here, and yet raise it at room temperature, by bringing the Curie point nearer. No such permittivity has a check against measurements. Of the checks against measurements that bear on such cells, r²SCAN+rVV10 passed 2 and missed 3, as the members' records say. Undoped SrTiO₃ is slightly ferroelectric here in r²SCAN+rVV10 and PBEsol, but not in the LDA, so a change that undoes this can raise its permittivity. The real crystal isn't polar even when cold, because of its ions' quantum motion, which is left out here."}, {"for": ["n = 1 in 4 formula units, Sr₃BaTi₄O₁₂", "n = 3 in 4 formula units, SrBa₃Ti₄O₁₂"], "about": "DFT in VASP at 0 K, in small ordered cells, from structures that the learned potential PET-MAD proposed. Each functional has its own relaxations. A ferroelectric cell's permittivity is that of one frozen domain. So a dopant or strain that makes it more polar can lower it here, and yet raise it at room temperature, by bringing the Curie point nearer. No such permittivity has a check against measurements. Of the checks against measurements that bear on such cells, r²SCAN+rVV10 passed 2 and missed 4, as the members' records say. It missed the check of changes with doping and alloying. A doped cell is one arrangement in one shape of cell, either of which can decide the sign of a change. Undoped SrTiO₃ is slightly ferroelectric here in r²SCAN+rVV10 and PBEsol, but not in the LDA, so a change that undoes this can raise its permittivity. The real crystal isn't polar even when cold, because of its ions' quantum motion, which is left out here."}], "members": [{"member": "n = 0", "note": "By formal charges, its ions' shifts give a polarisation in µC/cm² of 9.3 in r²SCAN+rVV10, 13.9 in PBEsol and 2.3 in the LDA. Its own record lists a doubt.", "PBEsol": 3.6, "LDA": 1.7}, {"member": "n = 1 in 4 formula units, Sr₃BaTi₄O₁₂", "note": "By formal charges, its ions' shifts give a polarisation in µC/cm² of 14 in r²SCAN+rVV10, 16.1 in PBEsol and 9.2 in the LDA. Its own record lists a doubt.", "r²SCAN+rVV10": 4.0, "PBEsol": 4.8, "LDA": 1.8}, {"member": "n = 3 in 4 formula units, SrBa₃Ti₄O₁₂", "note": "By formal charges, its ions' shifts give a polarisation in µC/cm² of 21 in r²SCAN+rVV10, 20.9 in PBEsol and 15.2 in the LDA. Its own record lists a doubt.", "r²SCAN+rVV10": 14.2, "PBEsol": 12.7, "LDA": 6.3}]}, {"quantity": "1000 over the mean static permittivity", "methods_and_checks": [{"for": ["n = 0"], "about": "DFT in VASP at 0 K, in small ordered cells, from structures that the learned potential PET-MAD proposed. Each functional has its own relaxations. A ferroelectric cell's permittivity is that of one frozen domain. So a dopant or strain that makes it more polar can lower it here, and yet raise it at room temperature, by bringing the Curie point nearer. No such permittivity has a check against measurements. Of the checks against measurements that bear on such cells, r²SCAN+rVV10 passed 2 and missed 3, as the members' records say. Undoped SrTiO₃ is slightly ferroelectric here in r²SCAN+rVV10 and PBEsol, but not in the LDA, so a change that undoes this can raise its permittivity. The real crystal isn't polar even when cold, because of its ions' quantum motion, which is left out here."}, {"for": ["n = 1 in 4 formula units, Sr₃BaTi₄O₁₂", "n = 3 in 4 formula units, SrBa₃Ti₄O₁₂"], "about": "DFT in VASP at 0 K, in small ordered cells, from structures that the learned potential PET-MAD proposed. Each functional has its own relaxations. A ferroelectric cell's permittivity is that of one frozen domain. So a dopant or strain that makes it more polar can lower it here, and yet raise it at room temperature, by bringing the Curie point nearer. No such permittivity has a check against measurements. Of the checks against measurements that bear on such cells, r²SCAN+rVV10 passed 2 and missed 4, as the members' records say. It missed the check of changes with doping and alloying. A doped cell is one arrangement in one shape of cell, either of which can decide the sign of a change. Undoped SrTiO₃ is slightly ferroelectric here in r²SCAN+rVV10 and PBEsol, but not in the LDA, so a change that undoes this can raise its permittivity. The real crystal isn't polar even when cold, because of its ions' quantum motion, which is left out here."}], "members": [{"member": "n = 0", "note": "By formal charges, its ions' shifts give a polarisation in µC/cm² of 9.3 in r²SCAN+rVV10, 13.9 in PBEsol and 2.3 in the LDA. Its own record lists a doubt.", "r²SCAN+rVV10": 2.1, "PBEsol": 4.0, "LDA": 0.5}, {"member": "n = 1 in 4 formula units, Sr₃BaTi₄O₁₂", "note": "By formal charges, its ions' shifts give a polarisation in µC/cm² of 14 in r²SCAN+rVV10, 16.1 in PBEsol and 9.2 in the LDA. Its own record lists a doubt.", "r²SCAN+rVV10": 4.6, "PBEsol": 5.3, "LDA": 2.2}, {"member": "n = 3 in 4 formula units, SrBa₃Ti₄O₁₂", "note": "By formal charges, its ions' shifts give a polarisation in µC/cm² of 21 in r²SCAN+rVV10, 20.9 in PBEsol and 15.2 in the LDA. Its own record lists a doubt.", "r²SCAN+rVV10": 14.2, "PBEsol": 12.7, "LDA": 6.8}], "agreement": {"margin": 0.3, "all methods": {"on_each_member's_sign": {"agree": 3, "disagree": 0}, "on_each_pair's_order": {"agree": 3, "disagree": 0}}, "PBEsol against r²SCAN+rVV10": {"on_each_member's_sign": {"agree": 3, "disagree": 0}, "on_each_pair's_order": {"agree": 3, "disagree": 0}, "mean_difference": 0.367, "mean_absolute_difference_as_percent_of_the_mean_size": 19.6, "mean_absolute_difference_in_changes_between_members_as_percent_of_their_mean_size": 28.1}, "LDA against r²SCAN+rVV10": {"on_each_member's_sign": {"agree": 3, "disagree": 0}, "on_each_pair's_order": {"agree": 3, "disagree": 0}, "mean_difference": -3.8, "mean_absolute_difference_as_percent_of_the_mean_size": 54.5, "mean_absolute_difference_in_changes_between_members_as_percent_of_their_mean_size": 47.9}}}, {"quantity": "the permittivity between fields of ±1 MV/cm normal to the film", "methods_and_checks": [{"for": ["n = 0"], "about": "DFT in VASP at 0 K, in small ordered cells, from structures that the learned potential PET-MAD proposed. Each functional has its own relaxations. Of the checks against measurements that bear on such cells, r²SCAN+rVV10 passed none and missed 1, as the members' records say."}, {"for": ["n = 1 in 4 formula units, Sr₃BaTi₄O₁₂", "n = 3 in 4 formula units, SrBa₃Ti₄O₁₂"], "about": "DFT in VASP at 0 K, in small ordered cells, from structures that the learned potential PET-MAD proposed. Each functional has its own relaxations. Of the checks against measurements that bear on such cells, r²SCAN+rVV10 passed none and missed 1, as the members' records say. A doped cell is one arrangement in one shape of cell, either of which can decide the sign of a change."}], "members": [{"member": "n = 0", "note": "The field switches it in r²SCAN+rVV10 and PBEsol. Its own record lists a doubt.", "r²SCAN+rVV10": 247.0, "PBEsol": 258.0, "LDA": 247.0}, {"member": "n = 1 in 4 formula units, Sr₃BaTi₄O₁₂", "note": "The field switches it in every functional. Its own record lists a doubt.", "r²SCAN+rVV10": 253.0, "PBEsol": 267.0, "LDA": 236.0}, {"member": "n = 3 in 4 formula units, SrBa₃Ti₄O₁₂", "note": "The field switches it in every functional. Its own record lists a doubt.", "r²SCAN+rVV10": 277.0, "PBEsol": 280.0, "LDA": 250.0}], "agreement": {"margin": 7.5, "all methods": {"on_each_member's_sign": {"agree": 3, "disagree": 0}, "on_each_pair's_order": {"agree": 1, "disagree": 1, "too_close_to_tell": 1}}, "PBEsol against r²SCAN+rVV10": {"on_each_member's_sign": {"agree": 3, "disagree": 0}, "on_each_pair's_order": {"agree": 2, "disagree": 0, "too_close_to_tell": 1}, "mean_difference": 9.33, "mean_absolute_difference_as_percent_of_the_mean_size": 3.6, "mean_absolute_difference_in_changes_between_members_as_percent_of_their_mean_size": 36.7}, "LDA against r²SCAN+rVV10": {"on_each_member's_sign": {"agree": 3, "disagree": 0}, "on_each_pair's_order": {"agree": 1, "disagree": 0, "too_close_to_tell": 2}, "mean_difference": -14.7, "mean_absolute_difference_as_percent_of_the_mean_size": 5.7, "mean_absolute_difference_in_changes_between_members_as_percent_of_their_mean_size": 90.0}}}, {"quantity": "the gap, in eV", "methods_and_checks": [{"for": ["n = 0"], "about": "DFT in VASP at 0 K, in small ordered cells, from structures that the learned potential PET-MAD proposed. Each functional has its own relaxations, but for the hybrids and any G₀W₀, which are on the r²SCAN+rVV10 structures. Of the checks against measurements that bear on such cells, HSE06 passed 1 and missed none, as the members' records say."}, {"for": ["n = 1 in 4 formula units, Sr₃BaTi₄O₁₂", "n = 3 in 4 formula units, SrBa₃Ti₄O₁₂"], "about": "DFT in VASP at 0 K, in small ordered cells, from structures that the learned potential PET-MAD proposed. Each functional has its own relaxations, but for the hybrids and any G₀W₀, which are on the r²SCAN+rVV10 structures. Of the checks against measurements that bear on such cells, HSE06 passed 1 and missed none, as the members' records say. A doped cell is one arrangement in one shape of cell, either of which can decide the sign of a change."}], "members": [{"member": "n = 0", "note": "Its own record lists a doubt.", "r²SCAN+rVV10": 2.4, "PBEsol": 2.12, "LDA": 1.96, "HSE06": 3.51, "dielectric-dependent hybrid": 3.44}, {"member": "n = 1 in 4 formula units, Sr₃BaTi₄O₁₂", "note": "Its own record lists a doubt.", "r²SCAN+rVV10": 2.4, "PBEsol": 2.03, "LDA": 1.9, "HSE06": 3.51, "dielectric-dependent hybrid": 3.45}, {"member": "n = 3 in 4 formula units, SrBa₃Ti₄O₁₂", "note": "Its own record lists a doubt.", "r²SCAN+rVV10": 2.63, "PBEsol": 2.22, "LDA": 2.03, "HSE06": 3.74, "dielectric-dependent hybrid": 3.73}], "agreement": {"margin": 0.02, "all methods": {"on_each_member's_sign": {"agree": 3, "disagree": 0}, "on_each_pair's_order": {"agree": 2, "disagree": 0, "too_close_to_tell": 1}}, "PBEsol against r²SCAN+rVV10": {"on_each_member's_sign": {"agree": 3, "disagree": 0}, "on_each_pair's_order": {"agree": 2, "disagree": 0, "too_close_to_tell": 1}, "mean_difference": -0.353, "mean_absolute_difference_as_percent_of_the_mean_size": 14.3, "mean_absolute_difference_in_changes_between_members_as_percent_of_their_mean_size": 56.5}, "LDA against r²SCAN+rVV10": {"on_each_member's_sign": {"agree": 3, "disagree": 0}, "on_each_pair's_order": {"agree": 2, "disagree": 0, "too_close_to_tell": 1}, "mean_difference": -0.513, "mean_absolute_difference_as_percent_of_the_mean_size": 20.7, "mean_absolute_difference_in_changes_between_members_as_percent_of_their_mean_size": 69.6}, "HSE06 against r²SCAN+rVV10": {"on_each_member's_sign": {"agree": 3, "disagree": 0}, "on_each_pair's_order": {"agree": 2, "disagree": 0, "too_close_to_tell": 1}, "mean_difference": 1.11, "mean_absolute_difference_as_percent_of_the_mean_size": 44.8, "mean_absolute_difference_in_changes_between_members_as_percent_of_their_mean_size": 0.0}, "dielectric-dependent hybrid against r²SCAN+rVV10": {"on_each_member's_sign": {"agree": 3, "disagree": 0}, "on_each_pair's_order": {"agree": 2, "disagree": 0, "too_close_to_tell": 1}, "mean_difference": 1.06, "mean_absolute_difference_as_percent_of_the_mean_size": 42.9, "mean_absolute_difference_in_changes_between_members_as_percent_of_their_mean_size": 26.1}}}]}